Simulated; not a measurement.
{"material": "A free film of polar orthorhombic (Pca2₁) ZrO2 with (100) faces, 6 layers of cations thick, in a 1×2 cell, at its crystal's own lattice, bare, doped with 1 × (1 Ta for Zr and 1 N for O) in the cell", "series": ["A free film of polar orthorhombic (Pca2₁) ZrO2 with (100) faces, 6 layers of cations thick, in a 1×2 cell, at its crystal's own lattice, bare, doped with 1 × (a dopant's neutral group) in the cell. What changes is the dopant.", "A free film of ZrO2, 6 layers of cations thick, with 4 in each, at its crystal's own lattice, doped with 1 × (1 Ta for Zr and 1 N for O) in the cell. What changes is the phase and its face.", "A free film of a compound in the phase polar orthorhombic (Pca2₁) with (100) faces, 6 layers of cations thick, in a 1×2 cell, at its crystal's own lattice, bare, doped with 1 × (1 Ta for the host's cation and 1 N for O) in the cell. What changes is the compound."], "method": "Plane-wave PAW DFT in VASP 6.6.1, with static nuclei and a 600 eV cutoff, on a neutral periodic film of Zr23TaO47N with 14 Å of vacuum and a dipole correction. It was cut from the crystal's r²SCAN+rVV10 structure (indexed on a cell of 5.273, 5.062 and 5.085 Å at 90.0°, 90.0° and 90.0°), with a face of 5.062 × 10.169 Å at 90.0°. Energies are on a 2×1 k-mesh that is shifted off Γ. Levels are on a 2×1 one with Γ, which can miss a band's edge, and so are HSE06's energies, as differences from r²SCAN+rVV10's. One-shot HSE06 is HSE06's energy and levels on r²SCAN+rVV10's orbitals, without self-consistency. There is no vibrational energy, substrate or electrode. The cell has 24 cation sites, 4 in each layer, so the dopants aren't dilute. At each depth the learned potential PET-MAD, with an electrostatic term of ours, searched their sites and surroundings, from the undoped film's r²SCAN+rVV10 structure. The dopants stay in the named layers of cations, or for an anion beside them, and anything that only balances their charge may lie about a layer further. The middle is only 2 layers under a face's, so it isn't the bulk. It is both central layers, which dopants may share, so the sign of the vacuum's step there can depend on which the search took. r²SCAN+rVV10 relaxed the lowest few, with every atom free and steps from PET-MAD, and the other functionals' values are single points on the lowest that keeps the phase, or failing that the lowest. For the solution energy the undoped film takes up 1 cation of monoclinic TaON and gives off 1 cation of monoclinic ZrO2. By our own mark, a doped film keeps its phase if the bonds of the half of its cations that lie furthest from the dopants are, as vectors, within 0.16 Å of the undoped film's on average.", "known_errors": ["r²SCAN+rVV10's segregation energies, against 4 estimated from annealed surfaces (Y in ZrO2 and Al2O3, Ca in MgO and Mg in Al2O3): 143% off on average (our mark is 50%), and 3 are too large in size; 4 of 4 have the right sign. This missed our marks. Their trends across dopants, and the solution energies, are unchecked.", "The crystals' ionisation energies in HSE06, one-shot or self-consistent, against 9 from photoemission on oxides and GaN: 7% off on average (our mark is 10%), and 3 are too large in size; the changes between them are 71% off (mark 50%), and 24 of 27 go the right way. This missed our marks.", "A search with twice the effort, from another seed, found a lower form, by over 0.05 eV a cell, in 3 of 35 of the dopants' depths that keep their phase. The largest gain was 1.05 eV a cell, or 70% of their mean solution energy.", "In PBEsol, Quantum ESPRESSO's energies for each area differ from VASP's by 1.1% on average, in 82 of our bare films.", "On average over the 319 of our bare ZrO2 films that had both, one-shot HSE06 differs from self-consistent HSE06 by 0.2% in the energy for each area, +0.05 eV (+0.6%) in the ionisation energy and +0.12 eV (+2.4%) in the gap.", "A dopant's own empty level may be further off. One-shot gaps are wider than self-consistent ones by 10% in TiO2, 32% in CeO2, and within 5% of them in our other compounds that had both.", "A doped film often has several nearly tied forms, and which is lowest can change the vacuum's step by 1 eV, or as much as its whole size."], "doubts": ["Some of these results are doubtful; see the notes after them."], "thickness_at_the_crystal's_density_nm": 1.58, "segregation_energy_eV_per_Ta": {"about": "The film's energy with the dopants there, over that with them in its middle.", "in the top layer": {"r²SCAN+rVV10": -0.566, "r²SCAN": -0.544, "PBEsol": -0.569, "LDA": -0.641, "one-shot HSE06": -0.536, "methods_agree_on_the_sign": "yes"}, "in the second layer": {"r²SCAN+rVV10": -0.152, "r²SCAN": -0.144, "PBEsol": -0.148, "LDA": -0.162, "one-shot HSE06": -0.144, "methods_agree_on_the_sign": "yes"}}, "about_the_edges": "Against the vacuum beside each face. The film's own edges are its last filled and first empty levels, wherever in the film they lie.", "the_undoped_film's_own_edges_eV": {"r²SCAN+rVV10": {"top": {"ionisation_energy": 7.57, "electron_affinity": 3.57}, "bottom": {"ionisation_energy": 7.57, "electron_affinity": 3.57}, "gap": 4.01}, "one-shot HSE06": {"top": {"ionisation_energy": 8.34, "electron_affinity": 3.12}, "bottom": {"ionisation_energy": 8.34, "electron_affinity": 3.12}, "gap": 5.21}}, "about_the_sites": "Coordinations are Hoppe's effective ones, with their weighted bond lengths, and charges are Bader's.", "with_the_dopants": {"in the top layer": {"search": "PET-MAD relaxed 574 starts, of which 61 left the phase, and r²SCAN+rVV10 relaxed 3. Of PET-MAD's starts, 2 came from the forms that like dopants or hosts take. The others ended +0.01 and +0.22 eV from this one.", "r²SCAN+rVV10_change_in_the_bonds_far_from_them_A": 0.01, "that_change_in_each_layer_from_the_top_A": [0.12, 0.08, 0.03, 0.02, 0.01, 0.01], "solution_energy_eV_per_Ta": {"r²SCAN+rVV10": -0.026, "r²SCAN": -0.061, "PBEsol": 0.002, "LDA": 0.04, "one-shot HSE06": -0.034, "methods_agree_on_the_sign": "no"}, "change_from_the_undoped_film_in_the_top's_vacuum_over_the_bottom's_eV": {"r²SCAN+rVV10": -0.28, "r²SCAN": -0.28, "PBEsol": -0.26, "LDA": -0.26}, "the_film's_own_edges_eV": {"r²SCAN+rVV10": {"top": {"ionisation_energy": 7.24, "electron_affinity": 3.5}, "bottom": {"ionisation_energy": 7.51, "electron_affinity": 3.77}, "gap": 3.74}, "one-shot HSE06": {"top": {"ionisation_energy": 7.84, "electron_affinity": 3.06}, "bottom": {"ionisation_energy": 8.11, "electron_affinity": 3.34}, "gap": 4.77}}, "r²SCAN+rVV10_sites": [{"what": "Ta", "depth_under_the_top_layer_A": 0.19, "coordination": 5.0, "bond_A": 1.976, "bader_charge_e": 2.8}, {"what": "N", "depth_under_the_top_layer_A": 1.01, "distances_to_those_before_A": [1.98], "as": "1 N on 4 cations at 2.18 Å, -1.64 e"}]}, "in the second layer": {"search": "PET-MAD relaxed 573 starts, of which 141 left the phase, and r²SCAN+rVV10 relaxed 4. Of PET-MAD's starts, 1 came from the forms that like dopants or hosts take. The others ended -0.21 (out of the phase), +0.03 and +0.03 eV from this one.", "r²SCAN+rVV10_change_in_the_bonds_far_from_them_A": 0.01, "that_change_in_each_layer_from_the_top_A": [0.1, 0.14, 0.05, 0.02, 0.01, 0.01], "solution_energy_eV_per_Ta": {"r²SCAN+rVV10": 0.388, "r²SCAN": 0.34, "PBEsol": 0.423, "LDA": 0.52, "one-shot HSE06": 0.359, "methods_agree_on_the_sign": "yes"}, "change_from_the_undoped_film_in_the_top's_vacuum_over_the_bottom's_eV": {"r²SCAN+rVV10": -0.07, "r²SCAN": -0.07, "PBEsol": -0.07, "LDA": -0.07}, "the_film's_own_edges_eV": {"r²SCAN+rVV10": {"top": {"ionisation_energy": 7.51, "electron_affinity": 3.52}, "bottom": {"ionisation_energy": 7.57, "electron_affinity": 3.59}, "gap": 3.98}, "one-shot HSE06": {"top": {"ionisation_energy": 8.13, "electron_affinity": 3.06}, "bottom": {"ionisation_energy": 8.19, "electron_affinity": 3.12}, "gap": 5.07}}, "r²SCAN+rVV10_sites": [{"what": "Ta", "depth_under_the_top_layer_A": 2.98, "coordination": 5.4, "bond_A": 1.994, "bader_charge_e": 2.85}, {"what": "N", "depth_under_the_top_layer_A": 3.75, "distances_to_those_before_A": [1.95], "as": "1 N on 4 cations at 2.19 Å, -1.63 e"}]}, "in the middle": {"search": "PET-MAD relaxed 574 starts, of which 219 left the phase, and r²SCAN+rVV10 relaxed 4. Of PET-MAD's starts, 2 came from the forms that like dopants or hosts take. The others ended -0.30 (out of the phase), +0.02 and +0.06 eV from this one.", "r²SCAN+rVV10_change_in_the_bonds_far_from_them_A": 0.03, "that_change_in_each_layer_from_the_top_A": [0.01, 0.02, 0.06, 0.14, 0.11, 0.06], "solution_energy_eV_per_Ta": {"r²SCAN+rVV10": 0.54, "r²SCAN": 0.483, "PBEsol": 0.571, "LDA": 0.682, "one-shot HSE06": 0.503, "methods_agree_on_the_sign": "yes"}, "change_from_the_undoped_film_in_the_top's_vacuum_over_the_bottom's_eV": {"r²SCAN+rVV10": 0.03, "r²SCAN": 0.03, "PBEsol": 0.03, "LDA": 0.03}, "the_film's_own_edges_eV": {"r²SCAN+rVV10": {"top": {"ionisation_energy": 7.56, "electron_affinity": 3.65}, "bottom": {"ionisation_energy": 7.54, "electron_affinity": 3.63}, "gap": 3.91}, "one-shot HSE06": {"top": {"ionisation_energy": 8.19, "electron_affinity": 3.17}, "bottom": {"ionisation_energy": 8.17, "electron_affinity": 3.14}, "gap": 5.03}}, "r²SCAN+rVV10_sites": [{"what": "Ta", "depth_under_the_top_layer_A": 7.7, "coordination": 5.4, "bond_A": 1.999, "bader_charge_e": 2.85}, {"what": "N", "depth_under_the_top_layer_A": 6.93, "distances_to_those_before_A": [1.95], "as": "1 N on 4 cations at 2.18 Å, -1.62 e"}]}}, "r²SCAN+rVV10_structure_with_the_dopants_in_the_top_layer": {"cell_A": [[5.062, 0.0, 0.0], [0.0, 10.169, 0.0], [0.0, 0.0, 29.4]], "fractional_positions": {"O": "0.5075 0.9925 0.7612; 0.5098 0.4773 0.7575; 0.0146 0.7528 0.7546; 0.9690 0.2658 0.7511; 0.9653 0.0282 0.6992; 0.9555 0.5237 0.6992; 0.4876 0.7423 0.6939; 0.4810 0.9929 0.6732; 0.4793 0.5008 0.6709; 0.9578 0.7841 0.6627; 0.9385 0.2948 0.6597; 0.0574 0.0460 0.6097; 0.0604 0.5433 0.6094; 0.5244 0.7494 0.5977; 0.5334 0.2473 0.5950; 0.5278 0.9989 0.5839; 0.5331 0.4987 0.5833; 0.0521 0.7941 0.5711; 0.0629 0.2961 0.5698; 0.9379 0.0454 0.5193; 0.9409 0.5453 0.5191; 0.4662 0.7489 0.5060; 0.4675 0.2486 0.5048; 0.4665 0.9987 0.4938; 0.4686 0.4987 0.4936; 0.9385 0.7953 0.4805; 0.9401 0.2944 0.4800; 0.0543 0.5428 0.4286; 0.0546 0.0428 0.4286; 0.5274 0.7485 0.4162; 0.5290 0.2485 0.4156; 0.5260 0.9980 0.4022; 0.5261 0.4980 0.4020; 0.0526 0.7902 0.3907; 0.0540 0.2905 0.3904; 0.9554 0.0328 0.3370; 0.9556 0.5328 0.3370; 0.4785 0.7476 0.3278; 0.4785 0.2476 0.3275; 0.4799 0.9966 0.3078; 0.4802 0.4965 0.3077; 0.9603 0.7761 0.3007; 0.9603 0.2761 0.3004; 0.0004 0.0085 0.2444; 0.0006 0.5087 0.2443; 0.4914 0.7447 0.2391; 0.4913 0.2445 0.2388", "Zr": "0.2717 0.1163 0.7286; 0.2613 0.6127 0.7281; 0.7526 0.8732 0.7238; 0.7288 0.1244 0.6408; 0.7415 0.6239 0.6390; 0.2558 0.8770 0.6304; 0.2685 0.3706 0.6304; 0.2627 0.6219 0.5502; 0.2629 0.1232 0.5494; 0.7329 0.8737 0.5399; 0.7366 0.3723 0.5394; 0.7353 0.6233 0.4596; 0.7341 0.1230 0.4592; 0.2617 0.8722 0.4497; 0.2637 0.3723 0.4495; 0.2586 0.6236 0.3686; 0.2590 0.1237 0.3684; 0.7373 0.8723 0.3597; 0.7374 0.3721 0.3595; 0.7410 0.6261 0.2757; 0.7405 0.1261 0.2756; 0.2546 0.8707 0.2708; 0.2550 0.3706 0.2706", "Ta": "0.7345 0.3704 0.7183", "N": "0.4751 0.2487 0.6905"}}, "notes_on_the_results": {"doubts": ["The film with the dopants in the second layer is only metastable. Another, in which the bonds far from them change by 0.33 Å, lies 0.21 eV a cell lower in r²SCAN+rVV10. No barrier towards the lower film was calculated, so this one may only rest on a shoulder on the way there.", "The film with the dopants in the middle is only metastable. Another, in which the bonds far from them change by 0.30 Å, lies 0.30 eV a cell lower in r²SCAN+rVV10. No barrier towards the lower film was calculated, so this one may only rest on a shoulder on the way there.", "The undoped film may have such a lower form too, whether or not its own record has found one, so this doesn't show that the dopants cause it."]}, "run_times": ["a crystal's r²SCAN+rVV10 relaxation in VASP, with steps from PET-MAD, 2 runs (12 atoms): 274 to 1,361 s each on 16 vCPUs (AMD EPYC).", "a search of the faces with the learned potential PET-MAD, 4 runs (36 to 72 atoms): 157 to 364 s each on 16 vCPUs (AMD EPYC, Intel Xeon).", "a film's r²SCAN+rVV10 relaxation in VASP, with steps from PET-MAD, 16 runs (36 to 72 atoms): 590 to 2,204 s each on 16 vCPUs (AMD EPYC, Intel Xeon).", "a search of the dopants' sites with the learned potential PET-MAD, 12 runs (72 atoms): 185 to 462 s each on 32 vCPUs (AMD EPYC, Intel Xeon).", "a search of the dopants' sites with the learned potential PET-MAD, 3 runs (72 atoms): 29 to 74 s each on 8 vCPUs (AMD EPYC, Intel Xeon).", "a film's single points in VASP, in r²SCAN+rVV10, r²SCAN, PBEsol and the LDA, with Bader's charges by critic2, 4 runs (72 atoms): 1,651 to 2,973 s each on 16 vCPUs (AMD EPYC, Intel Xeon).", "a film's one-shot HSE06 single point in VASP, after one in r²SCAN+rVV10, 4 runs (72 atoms): 1,107 to 1,671 s each on 16 vCPUs (AMD EPYC, Intel Xeon).", "a crystal's single points in VASP, in r²SCAN+rVV10, r²SCAN, PBEsol and the LDA, with Bader's charges by critic2, 2 runs (12 to 24 atoms): 302 to 497 s each on 8 vCPUs (AMD EPYC).", "a crystal's one-shot HSE06 single point in VASP, after one in r²SCAN+rVV10 (24 atoms): 267 s on 16 vCPUs (AMD EPYC).", "a crystal's r²SCAN+rVV10 relaxation in VASP, with steps from PET-MAD (12 atoms): 499 s on 8 vCPUs (AMD EPYC).", "a crystal's one-shot HSE06 single point in VASP, after one in r²SCAN+rVV10, 2 runs (12 atoms): 154 to 197 s each on 8 vCPUs (AMD EPYC).", "a crystal's single points in VASP, in r²SCAN+rVV10, r²SCAN, PBEsol and the LDA, with Bader's charges by critic2 (12 atoms): 179 s on 16 vCPUs (AMD EPYC)."]}